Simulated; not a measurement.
{"material": "Fm-3m Ir(111) on R-3m Sb(0001)", "family": "joints between two conductors", "design": {"substrate": "Sb", "film": "Ir", "fit": 1}, "method": "One abrupt interface between two stoichiometric slabs in vacuum, at 0 K, with the film strained to the substrate. Each crystal was relaxed beforehand in r²SCAN+rVV10 in VASP. The learned potential PET-MAD ranked its faces and endings, and with D3 chose the arrangement, and but for a ferromagnet set the film's thinning and inner displacements and each slab's far face, which DFT holds as they are. r²SCAN+rVV10 in our DFT code (PAW, 480 eV, dipole correction) relaxed up to 6 Å on each side of the interface, and the same atoms of each slab alone, for up to three pairs of endings. The values are those of the pair with the highest work of separation less what its two cuts cost in the potential.", "check_against_measurements": {"summary": "The works were compared with published values for 30 pairs. The 6 pairs of solid elements, whose values rest on estimated surface energies, were 0.27 J/m² off (root mean square), but the 24 of a metal on a carbide, nitride or boride, mostly measured as liquid drops and then raised by 28% (the median by which the solid metals' calculated surface energies exceed their liquids' measured surface tensions), were 1.3 J/m² too high on average, and their differences hardly beat predicting none (1.15 against 1.26 J/m²). The work functions of 41 faces, nearly all of elements, were 0.31 eV off, and 0.11 eV too low on average. Works between other compounds, and the distance, are unchecked. About a fifth of the library was added after this comparison: most of its magnets, ordered alloys and semimetals, every crystal of over 24 atoms, and those with Pr, Nd or a noble gas.", "properties": {"work of separation": {"bar": "missed, with an error in a change of 1.18 J/m², against a bar of 0.45 and 1.44 for predicting no change", "least_change_taken_as_resolved": "1.45 J/m²"}, "contact potential": {"bar": "missed, with an error in a change of 0.41 eV, against a bar of 0.30 and 0.82 for predicting no change", "least_change_taken_as_resolved": "0.45 eV"}}}, "warnings": ["Nothing tests whether the two crystals would react, or whether this interface could be grown. Other faces, endings or oxygen contents can give very different values."], "substrate": {"formula": "Sb", "space_group": "R-3m", "lattice_lengths_A": [4.33, 4.33, 11.337], "face": "(0001)", "cells_in_the_ending": 1, "outer_planes_before_relaxing": "Sb, Sb at 1.5 Å", "bare_work_function_eV": 4.25}, "film": {"formula": "Ir", "space_group": "Fm-3m", "lattice_lengths_A": [3.833, 3.833, 3.833], "face": "(111)", "cells_in_the_ending": 1, "outer_planes_before_relaxing": "Ir, Ir at 2.2 Å", "bare_work_function_eV": 5.52}, "fit": "7 cells of Ir(111) on 3 of Sb(0001), with [2-31] along [10-10], in 48.7 Å² and 66 atoms; the film is strained by +4.6% and +4.6% in the plane and −2.1% along its normal", "values": {"work_of_separation_J_per_m2": 2.25, "shortest_distance_across_A": 2.54, "contact_potential_eV": 1.27}, "standard_errors": {}, "definitions": {"work_of_separation_J_per_m2": "The energy to part the interface into two relaxed slabs, with the film still strained.", "shortest_distance_across_A": "The shortest distance between an atom of the substrate and one of the film.", "contact_potential_eV": "The film's work function less the substrate's, on the bare faces that join."}, "search": ["the learned potential PET-MAD, with D3's dispersion, relaxed 32 placings, and has a work of separation of 2.20 J/m² for this one", "Sb ends, before relaxing and in one cell of its face, in Sb, Sb at 1.5 Å"], "other_endings": [], "bonding": "shortest distance across 2.54 Å (Ir–Sb, the film's atom first); contacts within 1.17 times their covalent radii and 0.7 Å of both atoms' shortest: Ir–Sb 14.4 per nm² at 2.54–2.70 Å", "structure": {"cell_A": [[0.0, 7.499, 0.0], [-6.494, -3.75, 0.0], [0.0, 0.0, 40.32]], "symbols": "Sb Sb Sb Sb Sb Sb Sb Sb Sb Sb Sb Sb Sb Sb Sb Sb Sb Sb Sb Sb Sb Sb Sb Sb Ir Ir Ir Ir Ir Ir Ir Ir Ir Ir Ir Ir Ir Ir Ir Ir Ir Ir Ir Ir Ir Ir Ir Ir Ir Ir Ir Ir Ir Ir Ir Ir Ir Ir Ir Ir Ir Ir Ir Ir Ir Ir", "substrate_atoms": 24, "positions_from_the_learned_potential_A": [[-4.33, 0.01, 7.24], [-2.16, 1.25, 8.74], [-4.32, 2.5, 11.06], [-2.16, 3.75, 12.55], [-2.16, 1.25, 14.81], [-4.34, 2.53, 16.34], [-4.33, 0.06, 18.48], [-2.17, 1.25, 20.22], [-6.49, -3.74, 7.24], [-4.33, -2.49, 8.74], [-6.49, -1.25, 11.06], [-4.33, -0.0, 12.55], [-4.33, 5.0, 14.81], [-6.47, -1.27, 16.34], [-0.04, 7.47, 18.48], [-4.33, -2.5, 19.81], [-2.16, 3.75, 7.24], [-6.49, 1.25, 8.74], [-2.16, -1.25, 11.06], [-0.0, 7.5, 12.55], [-6.49, 1.25, 14.81], [-2.19, 6.22, 16.34], [-2.12, 3.73, 18.47], [-0.0, 5.0, 20.18], [-0.01, 5.0, 33.08], [-1.25, 3.93, 30.99], [-1.55, 5.54, 28.82], [-0.01, 5.0, 26.63], [-1.24, 3.93, 24.47], [-1.56, 5.53, 22.34], [-3.72, 1.79, 33.08], [-4.96, 0.72, 30.99], [-5.27, 2.33, 28.82], [-3.71, 1.78, 26.61], [-4.95, 0.72, 24.48], [-5.26, 2.34, 22.34], [-4.65, -0.89, 33.08], [-5.88, -1.96, 30.99], [-6.19, -0.35, 28.82], [-4.65, -0.88, 26.63], [-5.87, -1.97, 24.48], [-6.18, -0.35, 22.34], [-0.94, 2.32, 33.08], [-2.17, 1.25, 30.99], [-2.48, 2.86, 28.82], [-0.95, 2.33, 26.61], [-2.17, 1.25, 24.47], [-2.5, 2.88, 22.34], [-1.86, -0.36, 33.08], [-3.1, -1.42, 30.99], [-3.41, 0.18, 28.82], [-1.85, -0.34, 26.61], [-3.11, -1.43, 24.49], [-3.41, 0.16, 22.34], [-2.79, 4.47, 33.08], [-4.03, 3.4, 30.99], [-4.34, -2.49, 28.82], [-2.78, 4.47, 26.63], [-4.03, 3.41, 24.49], [-4.34, -2.5, 22.34], [-5.58, 3.93, 33.08], [-0.32, 6.61, 30.99], [-0.63, 0.72, 28.82], [-5.58, 3.92, 26.63], [-0.31, 6.61, 24.48], [-0.6, 0.73, 22.34]], "relaxed_positions_A": [[-4.33, 0.01, 7.24], [-2.16, 1.25, 8.74], [-4.32, 2.5, 11.06], [-2.16, 3.75, 12.55], [-2.16, 1.25, 14.81], [-4.34, 2.52, 16.37], [-4.32, 0.04, 18.48], [-2.16, 1.25, 20.24], [-6.49, -3.74, 7.24], [-4.33, -2.49, 8.74], [-6.49, -1.25, 11.06], [-4.33, 0.0, 12.55], [-4.33, 5.0, 14.81], [-6.48, -1.25, 16.37], [-0.04, 7.48, 18.48], [-4.33, -2.5, 19.82], [-2.16, 3.75, 7.24], [-6.49, 1.25, 8.74], [-2.16, -1.25, 11.06], [0.0, 7.5, 12.55], [-6.49, 1.25, 14.81], [-2.17, 6.23, 16.37], [-2.13, 3.73, 18.49], [0.0, 5.0, 20.22], [-0.0, 5.0, 33.07], [-1.24, 3.93, 30.98], [-1.55, 5.54, 28.82], [-0.0, 5.0, 26.65], [-1.24, 3.92, 24.49], [-1.56, 5.53, 22.36], [-3.71, 1.78, 33.07], [-4.95, 0.71, 30.98], [-5.26, 2.32, 28.82], [-3.71, 1.77, 26.64], [-4.94, 0.72, 24.49], [-5.26, 2.33, 22.37], [-4.64, -0.9, 33.07], [-5.88, -1.96, 30.98], [-6.19, -0.36, 28.82], [-4.64, -0.89, 26.64], [-5.88, -1.96, 24.49], [-6.18, -0.36, 22.37], [-0.93, 2.32, 33.07], [-2.17, 1.25, 30.98], [-2.48, 2.86, 28.82], [-0.95, 2.33, 26.64], [-2.17, 1.25, 24.48], [-2.5, 2.87, 22.36], [-1.86, -0.36, 33.07], [-3.09, -1.43, 30.98], [-3.4, 0.18, 28.82], [-1.85, -0.34, 26.64], [-3.09, -1.43, 24.49], [-3.41, 0.16, 22.36], [-2.79, 4.46, 33.07], [-4.02, 3.39, 30.98], [-4.33, -2.5, 28.82], [-2.78, 4.47, 26.64], [-4.03, 3.39, 24.49], [-4.33, -2.5, 22.36], [-5.57, 3.93, 33.07], [-0.31, 6.61, 30.98], [-0.62, 0.72, 28.82], [-5.57, 3.93, 26.64], [-0.32, 6.61, 24.49], [-0.6, 0.73, 22.36]], "largest_force_eV_per_A": 0.014}, "run_times": ["structure search with the learned potential PET-MAD and D3 (66 atoms): 139 s on 16 vCPUs (AMD EPYC).", "r²SCAN+rVV10 relaxation of a slab in our DFT code, 3 runs (24 to 66 atoms): 32 to 268 s each on 16 vCPUs (AMD EPYC).", "r²SCAN+rVV10 single point of a slab in our DFT code, 3 runs (24 to 66 atoms): 38 to 248 s each on 16 vCPUs (AMD EPYC)."]}